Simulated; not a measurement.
{"formula": "FeInF6", "space_group": "P-31c", "property": "lattice thermal conductivity", "of": {"temperature_K": 600}, "method": {"name": "the phonons' Boltzmann equation with three-phonon, four-phonon and isotope scattering but none by spins, and wave-like tunnelling between branches, on forces from r²SCAN+U", "program": "The DFT code, phono3py 4.13 and FourPhonon 1.3, with our own scripts for the force constants", "known_error": "In our test of r²SCAN near 300 K on 7 crystals with such strongly damped phonons, it was typically a factor of 1.4 from the measured value, and mostly too low. None of those was a metal or a magnet, or held hydrogen."}, "notes": ["The crystal is taken as perfectly ordered, and any mixing of its elements on one kind of site, as in a solid solution, would usually lower the conductivity, and greatly if their masses differ widely.", "The conductivity is a mean over directions, for the perfect lattice as it is at 0 K, whether or not that survives to this temperature.", "The force constants were fitted to the forces in 84 randomly displaced supercells, with Born charges found by perturbation theory with PBEsol+U, on the crystal as relaxed in that, with a U of 3.5 eV on Fe.", "The forces are those of the antiferromagnetic state that was calculated, at 0 K. Heat that the spins carry is left out, and so is their scattering of phonons. That scattering would lower the lattice's part, above all where the spins are disordered. In our test at 300 K, MnF₂, MnO and MnTe, and NiO and Fe₂O₃ with a U, came out at 0.7 to 1.4 times their measured conductivities, but Cr₂O₃ at 3.4 times.", "The strongest bonds set the cubic forces' share, which says little of a loosely held atom.", "The carriers' medians are weighted by the heat that each mode carries, and that of the free path needn't be the product of the other two. These medians follow whichever modes still carry the heat, so more scattering can raise them.", "Branches are counted from the lowest at each wavevector.", "The phonons' mesh has 405 wavevectors, and a listed mode's share of the heat is that of all its equivalent wavevectors together. The modes nearest Γ also stand for the longer waves that the mesh misses, so their shares, and those of the lowest frequencies, depend on the mesh. The four-phonon rates are sampled at random, so the lifetime and share of a mode that is scattered mostly that way can be far off.", "Tunnelling between branches is in the conductivity, and is left out of the shares of the heat and of the medians.", "The heat capacity and the diffusivity too are the vibrations' alone.", "Wavevectors q are in the reciprocal axes of the conventional cell.", "The remaining notes are on the crystal's structure and ground state.", "In our tests on five chlorides and bromides, the gap in r²SCAN with a U was up to 1.5 eV too narrow. We have tested no fluoride, whose gap may be several eV too narrow.", "r²SCAN+U can choose the wrong magnetic order, or give one to a crystal that really has none."], "caution": "Some of these results are doubtful; see the notes after them.", "structure": {"cell": {"a": 5.055, "c": 9.48}, "sites": [["Fe", "2c", "1/3", "2/3", 0.25], ["In", "2b", 0, 0, 0], ["F", "12i", 0.0331, 0.3484, 0.1292]], "relaxed_in": "r²SCAN+U (U = 2.5 eV on Fe)", "starting_structure": "a calculated one from the Alexandria database"}, "values": {"conductivity_W_per_m_K": 2.4, "conductivity_by_axis_W_per_m_K": {"a": 1.9, "b": 1.9, "c": 3.3}, "isotopically_pure_conductivity_W_per_m_K": 2.4, "conductivity_in_100_nm_grains_W_per_m_K": 2.1, "conductivity_by_axis_within_one_100_nm_grain_W_per_m_K": {"a": 1.7, "b": 1.7, "c": 2.9}, "frequency_below_which_heat_is_carried_in_100_nm_grains_cm-1": {"50%": 57, "90%": 220}, "percent_of_heat_by_the_lowest_three_branches_in_100_nm_grains": 74, "lattice_thermal_diffusivity_mm2_per_s": 0.79, "isochoric_heat_capacity_MJ_per_m3_K": 3.01, "heat_carriers": {"median_free_path_nm": 9.9, "median_speed_km_per_s": 2.6, "median_lifetime_ps": 3.6, "percent_of_heat_capacity_that_carries_half_the_heat": 1.0}, "frequency_below_which_heat_is_carried_cm-1": {"50%": 54, "90%": 144}, "percent_of_heat_by_frequency_cm-1": {"0 to 50": 44, "50 to 100": 43, "100 to 150": 4, "150 to 200": 1, "200 to 250": 1, "250 to 300": 1, "300 to 350": 2, "over 350": 4}, "percent_of_heat_by_branch": {"1": 26, "2": 29, "3": 23, "4": 5, "5": 4, "6": 1, "7 to 48": 13}, "modes_that_carry_the_most_heat": [{"branch": 2, "at": "q = (1/9, 0, 1/5)", "equivalent_wavevectors": 12, "frequency_cm-1": 31, "speed_km_per_s": 3.3, "lifetime_ps": 11, "percent_of_heat": 6.2}, {"branch": 3, "at": "q = (1/9, 0, 0)", "equivalent_wavevectors": 6, "frequency_cm-1": 31, "speed_km_per_s": 3.6, "lifetime_ps": 11, "percent_of_heat": 4.5}, {"branch": 3, "at": "q = (1/9, 0, 1/5)", "equivalent_wavevectors": 12, "frequency_cm-1": 54, "speed_km_per_s": 4.4, "lifetime_ps": 4.2, "percent_of_heat": 4.3}, {"branch": 2, "at": "q = (1/9, 0, 0)", "equivalent_wavevectors": 6, "frequency_cm-1": 30, "speed_km_per_s": 3.4, "lifetime_ps": 12, "percent_of_heat": 4.1}, {"branch": 1, "at": "q = (1/9, 0, 1/5)", "equivalent_wavevectors": 12, "frequency_cm-1": 23, "speed_km_per_s": 2.0, "lifetime_ps": 17, "percent_of_heat": 3.7}, {"branch": 1, "at": "q = (1/9, 0, 0)", "equivalent_wavevectors": 6, "frequency_cm-1": 17, "speed_km_per_s": 2.0, "lifetime_ps": 24, "percent_of_heat": 3.0}, {"branch": 1, "at": "q = (1/9, 0, 2/5)", "equivalent_wavevectors": 12, "frequency_cm-1": 41, "speed_km_per_s": 3.3, "lifetime_ps": 6.2, "percent_of_heat": 2.7}, {"branch": 3, "at": "q = (0, 0, 1/5)", "equivalent_wavevectors": 2, "frequency_cm-1": 35, "speed_km_per_s": 4.8, "lifetime_ps": 11, "percent_of_heat": 2.3}], "heat_capacity_weighted_anharmonic_linewidth_percent_of_frequency": 7.4, "cubic_forces_at_classical_thermal_displacements_percent_of_harmonic": 29, "four_phonon_percent_of_heat_carrying_phonons_scattering": 22, "tunnelling_percent_of_conductivity": 25}, "ground_state": {"method": "r²SCAN+U", "program": "dft", "energy_above_hull_meV_per_atom": 13, "magnetic_order": "antiferromagnetic"}, "notes_on_the_results": {"notes": ["The conductivity would be 23% higher without four-phonon scattering, and unchanged in the relaxation-time approximation.", "Our own correction for the longest sound waves, which phono3py's mesh samples poorly, gives 10% of the conductivity.", "The grains' walls are taken to scatter every phonon. The conductivity in grains includes 0.60 W/(m K) of tunnelling, which was calculated again with the walls' scattering added to the modes' widths. The values by axis within one grain include tunnelling.", "Tunnelling isn't calculated again for the mean values without four-phonon scattering and with one isotope of each element, but is held at 0.60 W/(m K).", "By the fitted force constants, the lowest optical mode at Γ is 89 cm⁻¹, with 66% of its kinetic energy on F and 34% on In; and the lowest mode of the waves that double the cell, at M, is 48 cm⁻¹, moving the atoms mostly perpendicular to c, with 55% of its kinetic energy on In, 31% on F and 15% on Fe. A mode can be low because its atoms are heavy, so these shares needn't show which atom is held most loosely.", "At 600 K its phonons are strongly damped. Heat then also shifts their frequencies, which is left out, and can change the value by a third or more.", "A separate calculation of its harmonic spectrum, by frozen waves, found no imaginary mode at its own wavevectors."]}, "run_times": {"this_property": ["Drawing of randomly displaced supercells: 2 s on 4 vCPUs (AMD EPYC).", "r²SCAN+U single point, 88 runs (spin-polarised): from 5 s (48 atoms, 6 k-points) to 48 s (80 atoms, 4 k-points) on 16 vCPUs, summing to 24 min.", "PBEsol+U single point, 2 runs (16 atoms, spin-polarised): 10 s (48 k-points) and 29 s (256 k-points) on 4 vCPUs (Intel Xeon).", "PBEsol+U relaxation (16 atoms, 48 k-points, spin-polarised, 5 steps): 16 s on 4 vCPUs (Intel Xeon).", "PBEsol+U single point with band energies, 3 runs (16 atoms, 256 k-points, spin-polarised): from 7 s (bands at 30 k-points) to 10 s (bands at 53 k-points) on 16 vCPUs, summing to 24 s.", "PBEsol+U DFPT permittivity and Born charges with their ground state (16 atoms, 48 k-points, further k-points of its own for the field's response, spin-polarised): 20 s on 16 vCPUs (Intel Xeon).", "phono3py and FourPhonon, phonon Boltzmann transport with three-phonon scattering and randomly sampled four-phonon processes, after a fit of force constants to given forces (16 atoms, 405 three-phonon q-points): 2.8 min on 16 vCPUs (AMD EPYC).", "Together these used 7.3 vCPU-hours."]}}